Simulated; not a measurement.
{"material": "amorphous Ge₃₈Sb₆Te₂₉Se₂₇", "nominal_atomic_percent": {"Ge": 38.0, "Sb": 6.0, "Se": 27.0, "Te": 29.0}, "how_its_cells_were_made": "A learned potential (a NEP) cooled 6 melts of about 100 atoms (starting temperature 1200 K) at 0.7 K/ps, under 0.3 GPa, and another, PET-MAD, annealed them. VASP, in r²SCAN+rVV10 without spin, then relaxed each glass's atoms and volume at 0 K. The melts were cooled under a load, which was chosen to bring six trial glasses near their measured densities. So fast a quench leaves more disorder than a real glass has, and the composition may really crystallise or unmix.", "cell": "Number 5 of 6. One cell's values scatter about the glass's.", "atoms_in_the_cell": {"Ge": 38, "Sb": 6, "Se": 27, "Te": 29}, "structure": {"method": "A learned potential's quench, last relaxed in r²SCAN+rVV10 by our DFT code.", "cubic_cell_side_angstrom": 14.435, "positions_angstrom": {"Ge": [[4.57, 9.56, 0.55], [6.09, 5.1, 8.02], [4.09, 5.51, 3.15], [5.21, 10.09, 4.16], [6.38, 5.58, 14.23], [10.44, 6.07, 8.41], [10.74, 2.08, 9.86], [7.53, 2.46, 6.29], [8.4, 8.31, 0.62], [2.16, 7.32, 5.17], [13.98, 7.34, 7.08], [5.55, 11.98, 7.01], [8.74, 13.24, 9.1], [10.12, 13.05, 13.15], [14.36, 13.73, 4.38], [7.75, 12.23, 1.66], [12.63, 0.9, 1.02], [0.71, 8.37, 14.3], [7.71, 7.96, 6.46], [3.95, 3.39, 14.18], [11.53, 1.31, 3.31], [10.73, 5.11, 0.02], [4.6, 11.75, 12.1], [12.7, 2.82, 6.73], [6.92, 10.25, 0.34], [6.31, 13.21, 4.97], [13.65, 9.84, 3.81], [10.78, 8.93, 6.35], [2.86, 5.57, 13.95], [13.69, 2.56, 12.61], [8.58, 12.41, 4.05], [2.16, 12.43, 9.58], [4.93, 0.79, 8.32], [8.55, 5.01, 2.77], [13.46, 11.1, 11.27], [8.45, 1.43, 1.22], [3.38, 3.99, 10.6], [0.9, 3.1, 3.63]], "Sb": [[11.85, 12.91, 7.85], [2.7, 1.25, 2.53], [10.9, 9.26, 1.04], [1.93, 0.17, 11.16], [12.71, 14.24, 12.95], [12.55, 7.53, 11.8]], "Se": [[13.24, 3.17, 0.56], [0.06, 11.52, 9.03], [13.24, 6.66, 14.12], [10.09, 6.69, 5.9], [10.53, 11.87, 9.87], [12.48, 8.97, 7.99], [2.27, 1.74, 14.36], [6.62, 2.88, 8.7], [11.31, 10.15, 4.34], [3.45, 11.52, 14.19], [3.42, 10.58, 10.39], [11.98, 13.8, 4.63], [10.61, 6.23, 2.2], [0.33, 8.97, 11.71], [10.22, 11.95, 1.1], [5.17, 3.26, 12.07], [0.38, 14.16, 2.08], [9.09, 1.16, 3.49], [9.56, 14.03, 7.04], [4.56, 12.29, 3.6], [1.67, 8.29, 7.38], [5.02, 9.67, 6.54], [6.93, 6.87, 1.95], [8.43, 3.75, 0.49], [10.2, 0.96, 14.18], [8.97, 9.94, 7.38], [6.65, 12.05, 9.13]], "Te": [[5.11, 3.12, 2.07], [3.89, 6.01, 9.1], [1.31, 4.99, 11.92], [11.38, 3.77, 11.67], [8.7, 0.74, 10.85], [0.53, 12.59, 13.03], [11.95, 3.73, 4.3], [6.6, 4.93, 5.46], [12.91, 0.64, 9.38], [0.74, 11.39, 5.29], [13.92, 7.22, 4.41], [6.54, 14.32, 0.47], [8.57, 6.7, 12.97], [5.19, 1.13, 5.45], [2.63, 4.57, 5.29], [1.62, 5.68, 1.75], [10.82, 9.61, 12.67], [3.13, 13.11, 7.26], [4.68, 14.31, 11.67], [14.04, 10.51, 1.31], [13.85, 4.94, 8.03], [0.91, 1.26, 5.75], [3.44, 8.73, 2.79], [2.6, 2.14, 8.86], [4.4, 7.6, 13.15], [7.76, 9.73, 3.79], [10.1, 3.44, 7.69], [6.96, 10.66, 12.21], [7.77, 6.76, 9.09]]}}, "density": {"method": "The volume that VASP's r²SCAN+rVV10 gave after the learned potential's quench.", "known_error": "It was about 4% under the measured density in 32 chalcogenide glasses and films.", "g_per_cm3": 5.15}, "thermal_conductivity": {"method": "Calculated by the harmonic theory of Allen and Feldman, in r²SCAN+rVV10 without spin, by our plane-wave PAW DFT code. That relaxed the cell's atoms again at its volume, to 0.003 eV/Å, and found its force constants by perturbation theory, at 300 eV and Γ. They were interpolated to 4×4×4 wavevectors. The long-ranged forces of the Born charges are left out in this cell, where the filled and empty levels at that k-point, which may be a defect's, lie within 0.5 eV, and the levels there are smeared by 0.05 eV. A mode's diffusivity sums its couplings to the others by the heat flux, and we gave that sum's delta function a Gaussian's standard deviation of 0.35 meV, which is four spacings of the lower half of the modes. The modes have Bose–Einstein statistics, and the structure is frozen at every temperature. Anharmonicity, the long free paths of sound waves, any electrons' heat and a film's interfaces are left out.", "known_error": "It usually reads low, and it failed its check on changes. For about 35 chalcogenide glasses and films at room temperature, it gave a median of about 0.75 of the measured value, and 0.6 to 1.15 for eight in ten. Most bulk selenides read about 0.7, as did Ge₂Sb₂Te₅, the best-measured film, while one laboratory's films and two Te-rich glasses mostly read high. It followed the changes among bulk Ge–Ga–Se glasses, but among like tellurides it did worse than assuming none. Other temperatures are unchecked, and many such glasses soften or crystallise below 600 K.", "at_300_k_w_per_m_k": 0.148, "along_x_y_and_z_at_300_k_w_per_m_k": [0.143, 0.166, 0.135], "by_temperature_w_per_m_k": {"100 K": 0.137, "150 K": 0.143, "200 K": 0.146, "250 K": 0.147, "300 K": 0.148, "400 K": 0.149, "500 K": 0.149, "600 K": 0.149}}, "run_times": ["r²SCAN+rVV10 relaxation, perturbation theory and Allen–Feldman sums in our DFT code (100 atoms): 949 s on 16 vCPUs (AMD EPYC)."]}